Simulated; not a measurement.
{"formula": "PrFe4Sb12", "space_group": "Im-3", "property": "surface energy and work function", "of": {"face": "(1 1 1)", "terminations": ["PrSb3 (out of PrSb6), with 3 Sb at 0.91 Å, 3 Fe (out of 4 Fe) at 1.31 Å and 3 Sb at 1.71 Å beneath it as cut", "Fe (out of 4 Fe), with 3 Sb (out of PrSb6) at 1.34 Å and 3 Sb at 2.25 Å beneath it as cut"]}, "method": {"name": "r²SCAN on a slab", "program": "our DFT code", "known_error": "In our r²SCAN tests on four faces of Fe and Ni, work functions were 0.25 to 1.0 eV too low, and Fe's mean surface energy matched measurement; other magnets' are untested."}, "notes": ["The slab was started in the crystal's magnetic order, and no other was tried at the face.", "The surface stress is rough: in our test on one face of a metal, it went from 0.8 to 1.9 N/m with the mesh and the thickness.", "The moments are sizes, for each element's outermost atoms, however deep those lie. Each is within a sphere whose radius is about 0.4 of its atom's shortest bond, so a change in that bond at the face changes the value by that alone.", "The cut isn't flat, but goes round some atoms.", "The cut breaks 8.2 Fe–Sb (2.56 Å), 4.1 Pr–Sb (3.42 Å) and 4.1 Sb–Sb (3.01 Å) bonds per nm², for the two new faces together.", "The slab's two sides differ, so its energy and stress are their means, and any pair of numbers is in the order of the terminations.", "The slab is bare and stoichiometric. A learned potential (PET-OMat) chose its cut and starting positions, from which r²SCAN relaxed it, with its middle held. A reconstruction may have been missed, and no other thickness was tried.", "The values leave out spin–orbit coupling.", "The remaining notes are on the crystal's structure and ground state.", "Pr is calculated as trivalent, with its 4f electrons held in the core, so their moment and levels are left out. Its PAW file is pslibrary's, regenerated with an added f projector that was set by agreement with VASP.", "r²SCAN puts the magnetic metals Cr, Fe and Co too low in energy beside many of their compounds, so one that has been made can seem unstable, most of all where that element is among its competing phases.", "The ground state's values with spin–orbit coupling are our DFT code's without it, plus the changes that VASP finds in r²SCAN, since our DFT code can't add it with our PAW files that hold 4f electrons in the core.", "r²SCAN can give a metal moments that are too large, or that the real one lacks, and can choose the wrong order."], "caution": "Some of these results are doubtful; see the notes after them.", "structure": {"cell": {"a": 9.18}, "sites": [["Pr", "2a", 0, 0, 0], ["Fe", "8c", 0.25, 0.25, 0.25], ["Sb", "24g", 0, 0.1608, 0.3358]], "relaxed_in": "r²SCAN", "starting_structure": "a calculated one from the Materials Project", "slab": {"atoms": 68, "thickness_A": 10.6, "surface_cell": {"a": 12.98, "b": 12.98, "gamma": 60.0}}}, "values": {"mean_surface_energy_J_per_m2": 0.87, "work_function_eV": [4.35, 4.3], "mean_tensile_surface_stress_averaged_over_directions_N_per_m": 0.1, "outer_atoms_move_out_from_slab_middle_A": [{"Pr": -0.47, "Sb": 0.08}, {"Fe": -0.34}], "moment_within_spheres_of_topmost_atoms_μB": [{"Fe": 2.54}, {"Fe": 3.15}], "their_moment_within_spheres_in_the_crystal_μB": [{"Fe": 1.23}, {"Fe": 1.23}]}, "ground_state": {"method": "r²SCAN", "program": "our DFT code", "energy_above_hull_meV_per_atom": 60, "magnetic_order_without_4f_moments": "antiferromagnetic"}, "notes_on_the_results": {"notes": ["Those differ slightly, which adds to the error of any difference between the runs, and can by itself fail a check.", "The final run leaves forces of up to 0.22 eV/Å, so the slab isn't fully relaxed.", "Another cut of this face gives 0.87 J/m², as the mean of its two sides.", "Another cut of this face gives 0.84 J/m², as the mean of its two sides."]}, "run_times": {"this_property": ["The learned potential PET-OMat, first guess at the structure, which DFT may not use (34 atoms): 9 s on 4 vCPUs (AMD EPYC).", "The learned potential PET-OMat, screening and relaxations of candidate slabs, 3 runs (at most 96 atoms): from 89 s (1 face) to 2.2 min (3 faces) on 16 vCPUs (Intel Xeon), summing to 5.3 min.", "Our DFT code, r²SCAN relaxation in a fixed cell, 6 runs (68 atoms, spin-polarised, cell with vacuum): from 5.5 min (9 k-points, 7 steps) to 42 min (9 k-points, 30 steps) on 16 vCPUs, summing to 1.9 h.", "Our DFT code, r²SCAN single point, 8 runs (spin-polarised): from 5.3 min (68 atoms, 25 k-points, cell with vacuum) to 16 min (68 atoms, 30 k-points, cell with vacuum) on 16 vCPUs (AMD EPYC), summing to 75 min.", "Our DFT code, r²SCAN single point (68 atoms, 25 k-points, spin-polarised, cell with vacuum): 13 min on 32 vCPUs (AMD EPYC).", "Together these used 58 vCPU-hours.", "These runs were for 6 cuts of its faces together."]}}